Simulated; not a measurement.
{"material": "VP on GaN(10-10)", "family": "contacts to nitride semiconductors", "design": {"semiconductor": "GaN", "face": "(10-10)", "contact": "VP"}, "name": "VP on GaN(10-10)", "semiconductor": "GaN", "semiconductor_face": "(10-10)", "contact": "VP", "contact_structure": "relaxed from COD 1539250", "contact_space_group": "P6_3/mmc", "spin": "none, so any magnetic order is left out", "terminating_element": null, "segregated_element": null, "method": "Periodic cells of alternating semiconductor and contact, each with two interfaces and its own orientation of the contact, which takes the strain. The learned potential PET-MAD chose each cell's endings and arrangement. Our DFT code then relaxed all but the semiconductor's middle in r²SCAN (PAW, 480 eV). A barrier joins r²SCAN's Fermi level to the bulk's HSE06 band edges through the electrostatic potential in that middle, with spin–orbit coupling in the valence edge. It and the interface energy are means of the cell's two interfaces. The interface energy is against the bulk semiconductor and the strained contact, whose strain energy is the learned potential's, at the chemical potentials given, which are in the middle of any range that is left free, and against the pure element for any added atoms. That with no reservoir has each cell at the potentials that favour it least, of those that the two crystals allow. A relaxation has settled once its forces are under 0.12 eV/Å and the next step promises under 0.03 eV, or once they are under 0.35 eV/Å and two steps have gained under 0.03 eV.", "check_against_measurements": {"summary": "This method failed its comparison with measurements on such contacts. Against published electron barriers of 13 contacts on GaN and AlN, it was 1.16 eV off (root mean square), though studies of n-type and p-type layers differ by more than that among themselves. Within one study, the difference between two contacts was 1.00 eV off, which is worse than the 0.42 eV of predicting none. AlGaN₂, BN, most compounds and interface energies are unchecked. That comparison came before the search was made to favour stoichiometric faces, and a rerun of most of its cases was still worse than predicting none. The calculated gaps of GaN and AlN are 3.15 and 5.61 eV, against a measured 3.43 (Liu et al., MRS Proceedings) and 6.02 (Physical Review B 82, 075208, 2010). So these values are this method's, and aren't known to be a real contact's.", "properties": {}}, "notes": ["with one cell, the barrier is that of the arrangement found, and another search could give a different one", "every interface is clean and at 0 K; the search lets the outer 3 to 4 Å of each crystal mix, which for a reactive metal can take up most or all of the contact, as that may be only 11 Å thick", "the search is short and can miss the lowest arrangement, and the barriers have no image lowering or band bending", "the k-mesh is shifted to leave out the zone's centre, so states at a band's very edge aren't sampled; a negative barrier means that the Fermi level lies in the band, and its size is rough", "VASP supplied the band edges' small steps from the k-mesh to the true extrema, and the spin–orbit shift", "in choosing the cells, any more or less N than a stoichiometric face has was priced at whichever end of the semiconductor's range of chemical potentials favours it least"], "electron_barrier_eV": 0.82, "hole_barrier_eV": 2.33, "hse06_band_gap_eV": 3.15, "interface_energy_J_per_m2": 1.95, "interface_energy_with_no_reservoir_J_per_m2": 2.81, "values_are": "means over the cells", "cells_without_a_result": 0, "barrier_standard_error_eV": 0.27, "barrier_standard_error_is": "from the 0.27 eV by which such a contact's cells usually scatter", "chemical_potentials_against_the_elements_eV": {"Ga": -0.65, "N": -0.65, "V": -0.89, "P": -0.89}, "cells": [{"contact_face": "(0001)", "contact_strains_percent": [1.3, -4.7], "area_angstrom2": 33.1, "formula": "Ga28N28P20V24", "electron_barrier_eV": 0.82, "hole_barrier_eV": 2.33, "interface_energy_J_per_m2": 1.95, "k_mesh": [6, 6, 1], "largest_force_eV_per_angstrom": 0.117, "relaxation_settled": true, "thickest_mixed_layer_angstrom": 0.0, "contact_atoms": 44, "contact_atoms_over_3.6_angstrom_from_the_semiconductors": 32, "structure_from_the_learned_potential": {"lattice_angstrom": [[3.188, 5.194, 0.0], [-3.188, 5.194, 0.0], [1.596, 0.013, 37.083]], "species": ["V", "V", "V", "V", "P", "P", "P", "P", "V", "V", "V", "V", "N", "N", "Ga", "Ga", "Ga", "Ga", "N", "N", "N", "N", "Ga", "Ga", "Ga", "N", "Ga", "N", "Ga", "N", "Ga", "N", "Ga", "N", "Ga", "N", "Ga", "N", "Ga", "N", "Ga", "N", "Ga", "N", "Ga", "N", "Ga", "N", "Ga", "N", "Ga", "N", "Ga", "N", "Ga", "N", "Ga", "Ga", "N", "N", "N", "N", "Ga", "Ga", "Ga", "Ga", "N", "N", "V", "V", "V", "V", "P", "P", "P", "P", "V", "V", "V", "V", "P", "P", "P", "P", "V", "V", "V", "V", "P", "P", "P", "P", "V", "V", "V", "V", "P", "P", "P", "P"], "cartesian_positions_angstrom": [[1.592, 6.907, -13.845], [-1.597, 6.907, -13.845], [-0.002, 9.463, -13.824], [-0.002, 4.269, -13.824], [-0.002, 6.078, -12.324], [-0.002, 0.884, -12.324], [-1.596, 3.448, -12.182], [1.592, 3.448, -12.182], [-0.001, 4.428, -10.747], [-0.0, 9.622, -10.747], [1.591, 6.743, -10.682], [-1.597, 6.743, -10.682], [-0.002, 5.844, -9.358], [-0.002, 0.65, -9.358], [-0.001, 7.815, -9.026], [-0.001, 2.621, -9.026], [-0.0, 5.212, -7.442], [-0.0, 10.406, -7.442], [0.0, 8.448, -7.252], [0.001, 3.254, -7.252], [-1.595, 5.834, -6.499], [1.594, 5.834, -6.499], [1.595, 7.782, -6.38], [-1.594, 7.782, -6.38], [1.594, 5.198, -4.609], [1.594, 3.244, -4.581], [-1.594, 5.198, -4.609], [-1.594, 3.244, -4.581], [0.0, 2.599, -3.682], [0.0, 0.642, -3.682], [0.0, 7.792, -3.682], [0.0, 5.836, -3.682], [0.0, 0.002, -1.841], [0.0, 8.433, -1.841], [0.0, 5.196, -1.841], [0.0, 3.239, -1.841], [1.594, 2.599, -0.92], [-1.594, 5.836, -0.92], [-1.594, 2.599, -0.92], [1.594, 5.836, -0.92], [-1.594, 5.196, 0.92], [-1.594, 3.239, 0.92], [1.594, 5.196, 0.92], [1.594, 3.239, 0.92], [0.0, 7.792, 1.841], [0.0, 5.836, 1.841], [0.0, 2.599, 1.841], [0.0, 0.642, 1.841], [0.0, 5.196, 3.682], [0.0, 3.239, 3.682], [0.0, 0.002, 3.682], [0.0, 8.433, 3.682], [-1.594, 2.604, 4.61], [1.594, 5.843, 4.581], [1.594, 2.604, 4.61], [-1.594, 5.843, 4.581], [1.595, 5.192, 6.38], [-1.593, 5.192, 6.38], [1.595, 3.243, 6.499], [-1.594, 3.243, 6.499], [0.001, 5.86, 7.253], [0.001, 0.666, 7.253], [0.001, 2.625, 7.443], [0.001, 7.818, 7.443], [0.0, 5.232, 9.025], [0.0, 10.426, 9.026], [0.002, 3.262, 9.357], [0.002, 8.456, 9.357], [1.595, 4.159, 10.684], [-1.593, 4.159, 10.684], [0.0, 7.04, 10.743], [0.0, 1.846, 10.743], [1.595, 6.06, 12.182], [-1.593, 6.06, 12.182], [0.001, 8.686, 12.324], [0.001, 3.492, 12.324], [0.001, 6.879, 13.825], [0.001, 1.685, 13.825], [1.595, 4.322, 13.845], [-1.593, 4.322, 13.845], [0.0, 5.144, 15.41], [-1.594, 7.732, 15.39], [1.595, 7.732, 15.39], [0.0, 10.338, 15.41], [-1.594, 4.302, 16.973], [0.0, 1.711, 16.973], [0.0, 6.905, 16.973], [1.594, 4.302, 16.973], [0.0, 3.47, 18.543], [-1.594, 6.067, 18.54], [1.594, 6.067, 18.54], [0.0, 8.664, 18.543], [-1.594, 4.307, 20.111], [0.0, 1.704, 20.111], [0.0, 6.898, 20.111], [1.595, 4.307, 20.111], [0.0, 5.135, 21.693], [-1.594, 7.741, 21.673], [1.594, 7.741, 21.673], [0.0, 10.328, 21.693]]}, "structure_relaxed_in_r2scan": {"lattice_angstrom": [[3.188, 5.194, 0.0], [-3.188, 5.194, 0.0], [1.596, 0.013, 37.097]], "species": ["V", "V", "V", "V", "P", "P", "P", "P", "V", "V", "V", "V", "N", "N", "Ga", "Ga", "Ga", "Ga", "N", "N", "N", "N", "Ga", "Ga", "Ga", "N", "Ga", "N", "Ga", "N", "Ga", "N", "Ga", "N", "Ga", "N", "Ga", "N", "Ga", "N", "Ga", "N", "Ga", "N", "Ga", "N", "Ga", "N", "Ga", "N", "Ga", "N", "Ga", "N", "Ga", "N", "Ga", "Ga", "N", "N", "N", "N", "Ga", "Ga", "Ga", "Ga", "N", "N", "V", "V", "V", "V", "P", "P", "P", "P", "V", "V", "V", "V", "P", "P", "P", "P", "V", "V", "V", "V", "P", "P", "P", "P", "V", "V", "V", "V", "P", "P", "P", "P"], "cartesian_positions_angstrom": [[1.593, 6.889, -13.85], [-1.595, 6.889, -13.85], [-0.001, 9.46, -13.821], [-0.001, 4.266, -13.821], [-0.001, 6.073, -12.325], [-0.001, 0.879, -12.325], [-1.595, 3.434, -12.164], [1.593, 3.434, -12.164], [-0.001, 4.436, -10.757], [-0.001, 9.63, -10.757], [1.593, 6.726, -10.671], [-1.595, 6.726, -10.671], [-0.001, 5.831, -9.349], [-0.001, 0.637, -9.349], [-0.001, 7.808, -9.025], [-0.001, 2.614, -9.025], [-0.0, 5.222, -7.453], [-0.0, 10.416, -7.453], [-0.0, 8.466, -7.238], [-0.0, 3.272, -7.238], [-1.595, 5.848, -6.486], [1.594, 5.848, -6.486], [1.594, 7.799, -6.386], [-1.595, 7.799, -6.386], [1.594, 5.202, -4.626], [1.594, 3.249, -4.564], [-1.594, 5.202, -4.625], [-1.594, 3.249, -4.564], [0.0, 2.599, -3.682], [0.0, 0.642, -3.682], [0.0, 7.792, -3.682], [0.0, 5.836, -3.682], [0.0, 0.002, -1.841], [0.0, 8.433, -1.841], [0.0, 5.196, -1.841], [0.0, 3.239, -1.841], [1.594, 2.599, -0.92], [-1.594, 5.836, -0.92], [-1.594, 2.599, -0.92], [1.594, 5.836, -0.92], [-1.594, 5.196, 0.92], [-1.594, 3.239, 0.92], [1.594, 5.196, 0.92], [1.594, 3.239, 0.92], [0.0, 7.792, 1.841], [0.0, 5.836, 1.841], [0.0, 2.599, 1.841], [0.0, 0.642, 1.841], [0.0, 5.196, 3.682], [0.0, 3.239, 3.682], [0.0, 0.002, 3.682], [0.0, 8.433, 3.682], [-1.594, 2.606, 4.625], [1.594, 5.847, 4.564], [1.594, 2.606, 4.625], [-1.594, 5.847, 4.564], [1.594, 5.205, 6.385], [-1.594, 5.205, 6.385], [1.595, 3.255, 6.485], [-1.594, 3.255, 6.485], [0.0, 5.875, 7.236], [0.0, 0.681, 7.236], [0.0, 2.63, 7.453], [0.0, 7.824, 7.453], [-0.0, 5.22, 9.024], [-0.0, 10.414, 9.024], [0.001, 3.242, 9.347], [0.001, 8.436, 9.347], [1.595, 4.138, 10.669], [-1.594, 4.138, 10.669], [0.001, 7.042, 10.756], [0.001, 1.848, 10.756], [1.595, 6.041, 12.162], [-1.594, 6.041, 12.162], [0.001, 8.68, 12.322], [0.001, 3.486, 12.322], [0.0, 6.875, 13.818], [0.0, 1.681, 13.818], [1.595, 4.303, 13.847], [-1.594, 4.304, 13.847], [0.0, 5.142, 15.409], [-1.594, 7.72, 15.392], [1.595, 7.72, 15.392], [0.0, 10.336, 15.409], [-1.594, 4.297, 16.974], [0.0, 1.702, 16.978], [0.0, 6.896, 16.978], [1.595, 4.297, 16.974], [0.0, 3.462, 18.546], [-1.594, 6.059, 18.546], [1.595, 6.059, 18.546], [0.0, 8.656, 18.546], [-1.594, 4.3, 20.115], [0.0, 1.701, 20.118], [0.0, 6.895, 20.118], [1.595, 4.3, 20.115], [0.0, 5.125, 21.7], [-1.594, 7.74, 21.684], [1.595, 7.74, 21.684], [0.0, 10.319, 21.7]]}}], "notes_on_the_results": {"notes": ["the search could add or remove atoms at the chemical potentials given, as if from a reservoir, and the interface energy includes what that gained; had the two crystals been their only source, with pure elements left over, the same cells would give 2.81 J/m², or less if those elements reacted in turn"]}, "run_times": ["structure search with the learned potential PET-MAD (100 atoms): 511 s on 16 vCPUs (AMD EPYC).", "r²SCAN relaxation in our DFT code (100 atoms): 121 s on 16 vCPUs (AMD EPYC).", "r²SCAN single point in our DFT code (100 atoms): 862 s on 16 vCPUs (Intel Xeon)."]}